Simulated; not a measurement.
{"material": "ZrRuSi on Ge(111)", "family": "metallic compounds on silicon and germanium", "design": {"semiconductor": "Ge", "face": "(111)", "contact": "ZrRuSi"}, "name": "ZrRuSi on Ge(111)", "semiconductor": "Ge", "semiconductor_face": "(111)", "contact": "ZrRuSi", "contact_structure": "relaxed from COD 1527597", "contact_space_group": "P-62m", "spin": "none, so any magnetic order is left out", "terminating_element": null, "segregated_element": null, "method": "Periodic cells of alternating semiconductor and contact, each with two interfaces and its own orientation of the contact, which takes the strain. The learned potential PET-MAD chose each cell's endings and arrangement. Our DFT code then relaxed all but the semiconductor's middle in r²SCAN (PAW, 480 eV). A barrier joins r²SCAN's Fermi level to the bulk's HSE06 band edges through the electrostatic potential in that middle, with spin–orbit coupling in the valence edge. It and the interface energy are means of the cell's two interfaces. The interface energy is against the bulk semiconductor and the strained contact, whose strain energy is the learned potential's, at the chemical potentials given, which are in the middle of any range that is left free, and against the pure element for any added atoms. That with no reservoir has each cell at the potentials that favour it least, of those that the two crystals allow. A relaxation has settled once its forces are under 0.12 eV/Å and the next step promises under 0.03 eV, or once they are under 0.35 eV/Å and two steps have gained under 0.03 eV.", "check_against_measurements": {"summary": "This method failed its comparison with measurements on such contacts. Against published barriers of 12 compound contacts on Si and Ge, half of them sputtered nitrides and most with one reading, it was 0.30 eV off (root mean square). The difference between two contacts was 0.36 eV off, which is worse than the 0.26 eV of predicting none, and had the right sign in only 7 of 18 pairs that differ by 0.2 eV or more. Three of the nitrides, including the worst miss, had an amorphous layer at the interface, which the calculation lacks, but it fails without them too. SiGe and interface energies are unchecked. So these values are this method's, and aren't known to be a real contact's.", "properties": {}}, "known_limit": "In the comparison with measurements, six of the seven contacts on Ge whose electron barriers were calculated under 0.35 eV measure 0.49 to 0.60 eV. So a low calculated electron barrier on Ge, or a high one for holes, is probably not a real contact's.", "notes": ["every interface is clean and at 0 K; the search lets the outer 3 to 4 Å of each crystal mix, which for a reactive metal can take up most or all of the contact, as that may be only 11 Å thick", "the search is short and can miss the lowest arrangement, and the barriers have no image lowering or band bending", "the k-mesh is shifted to leave out the zone's centre, so states at a band's very edge aren't sampled; a negative barrier means that the Fermi level lies in the band, and its size is rough", "VASP supplied the band edges' small steps from the k-mesh to the true extrema, and the spin–orbit shift"], "caution": "Some of these results are doubtful; see the notes after them.", "electron_barrier_eV": 0.5, "hole_barrier_eV": 0.15, "hse06_band_gap_eV": 0.65, "interface_energy_J_per_m2": 0.65, "interface_energy_with_no_reservoir_J_per_m2": 2.23, "values_are": "means over the cells", "cells_without_a_result": 0, "barrier_standard_error_eV": 0.08, "barrier_standard_error_is": "from the 0.14 eV by which such a contact's cells usually scatter", "chemical_potentials_against_the_elements_eV": {"Ge": 0.0, "Zr": -0.99, "Ru": -0.99, "Si": -0.99}, "cells": [{"contact_face": "(0001)", "contact_strains_percent": [4.1, 4.1], "area_angstrom2": 41.8, "formula": "Ge44Ru12Si12Zr16", "electron_barrier_eV": 0.51, "hole_barrier_eV": 0.14, "interface_energy_J_per_m2": 0.52, "rough_electron_barriers_at_the_semiconductors_upper_and_lower_faces_from_the_field_in_its_middle_eV": [0.57, 0.46], "k_mesh": [4, 4, 1], "largest_force_eV_per_angstrom": 0.099, "relaxation_settled": true, "thickest_mixed_layer_angstrom": 0.9, "contact_atoms": 40, "contact_atoms_over_3.6_angstrom_from_the_semiconductors": 29, "structure_from_the_learned_potential": {"lattice_angstrom": [[0.0, 6.951, 0.0], [-6.02, -3.476, 0.0], [1.114, 2.986, 40.013]], "species": ["Ru", "Ru", "Ru", "Si", "Si", "Si", "Zr", "Zr", "Zr", "Ge", "Ge", "Ge", "Zr", "Ge", "Ge", "Ge", "Ge", "Ge", "Ge", "Ge", "Ge", "Ge", "Ge", "Ge", "Ge", "Ge", "Ge", "Ge", "Ge", "Ge", "Ge", "Ge", "Ge", "Ge", "Ge", "Ge", "Ge", "Ge", "Ge", "Ge", "Ge", "Ge", "Ge", "Ge", "Ge", "Ge", "Ge", "Ge", "Ge", "Ge", "Ge", "Ge", "Ge", "Ge", "Zr", "Zr", "Zr", "Si", "Si", "Ru", "Ru", "Ru", "Zr", "Zr", "Zr", "Si", "Ru", "Si", "Ru", "Si", "Ru", "Zr", "Zr", "Zr", "Si", "Ru", "Si", "Ru", "Si", "Ru", "Zr", "Zr", "Zr", "Si"], "cartesian_positions_angstrom": [[-4.214, 4.515, -14.896], [-5.731, 1.897, -14.876], [-1.168, 1.014, -14.572], [-3.683, 0.147, -14.738], [-1.749, 3.609, -14.735], [-5.524, 3.547, -13.117], [-5.741, -0.404, -12.996], [-3.283, 2.156, -12.951], [-2.176, 5.662, -12.952], [-1.124, 0.988, -11.558], [-1.787, 3.646, -11.094], [-3.928, 0.144, -11.064], [-4.441, 4.392, -10.73], [-0.044, -0.024, -8.726], [-1.975, 3.469, -8.637], [-3.99, 0.024, -8.619], [0.009, 4.655, -7.79], [-4.011, -2.319, -7.779], [-1.976, 1.153, -7.783], [-2.007, 1.158, -5.325], [-4.013, -2.317, -5.325], [0.0, 4.634, -5.325], [0.0, 2.317, -4.506], [-2.007, 5.793, -4.506], [-4.013, 2.317, -4.506], [0.0, 2.317, -2.048], [-2.007, -1.158, -2.048], [-4.013, 2.317, -2.048], [-4.013, 0.0, -1.229], [0.0, 6.951, -1.229], [-2.007, 3.476, -1.229], [-4.013, 0.0, 1.229], [0.0, 0.0, 1.229], [-2.007, 3.476, 1.229], [-2.007, 1.158, 2.048], [-4.013, 4.634, 2.048], [0.0, 4.634, 2.048], [-2.007, 1.158, 4.506], [-4.013, -2.317, 4.506], [0.0, 4.634, 4.506], [0.0, 2.317, 5.325], [-2.007, 5.793, 5.325], [-4.013, 2.317, 5.325], [-4.023, 2.294, 7.767], [-2.037, -1.151, 7.768], [-6.002, -1.146, 7.838], [-0.019, 6.925, 8.575], [-2.04, 3.477, 8.578], [-3.976, 0.027, 8.719], [-0.232, 6.75, 10.994], [-2.311, 3.391, 10.996], [-3.565, 0.269, 11.199], [-5.998, 0.319, 12.148], [-4.74, -1.856, 12.157], [-1.384, 1.528, 12.816], [-2.189, 5.329, 12.934], [-4.514, 2.412, 12.934], [-2.57, 3.175, 14.652], [-0.552, 6.623, 14.652], [-0.114, 4.04, 14.716], [-4.593, -2.104, 14.736], [-3.083, 0.544, 14.866], [-4.594, 2.498, 16.409], [-1.054, 1.714, 16.395], [-2.148, 5.209, 16.411], [-4.658, -0.342, 16.382], [-0.071, 3.992, 18.16], [-0.587, -0.329, 18.182], [-3.131, 0.515, 18.054], [-2.601, 3.137, 18.183], [-4.607, -2.054, 18.055], [-4.596, 2.477, 19.941], [-1.029, 1.718, 19.94], [-2.165, 5.202, 19.94], [-4.536, -0.385, 19.922], [-0.068, 3.991, 21.548], [-0.596, -0.344, 21.708], [-3.137, 0.51, 21.839], [-2.598, 3.142, 21.71], [-4.603, -2.035, 21.853], [-4.621, 2.524, 23.486], [-1.059, 1.718, 23.474], [-2.169, 5.202, 23.478], [-4.778, -0.233, 23.489]]}, "structure_relaxed_in_r2scan": {"lattice_angstrom": [[0.0, 6.951, 0.0], [-6.02, -3.476, 0.0], [1.12, 2.995, 39.996]], "species": ["Ru", "Ru", "Ru", "Si", "Si", "Si", "Zr", "Zr", "Zr", "Ge", "Ge", "Ge", "Zr", "Ge", "Ge", "Ge", "Ge", "Ge", "Ge", "Ge", "Ge", "Ge", "Ge", "Ge", "Ge", "Ge", "Ge", "Ge", "Ge", "Ge", "Ge", "Ge", "Ge", "Ge", "Ge", "Ge", "Ge", "Ge", "Ge", "Ge", "Ge", "Ge", "Ge", "Ge", "Ge", "Ge", "Ge", "Ge", "Ge", "Ge", "Ge", "Ge", "Ge", "Ge", "Zr", "Zr", "Zr", "Si", "Si", "Ru", "Ru", "Ru", "Zr", "Zr", "Zr", "Si", "Ru", "Si", "Ru", "Si", "Ru", "Zr", "Zr", "Zr", "Si", "Ru", "Si", "Ru", "Si", "Ru", "Zr", "Zr", "Zr", "Si"], "cartesian_positions_angstrom": [[-4.221, 4.506, -14.865], [-5.709, 1.893, -14.906], [-1.162, 1.008, -14.609], [-3.699, 0.148, -14.748], [-1.744, 3.612, -14.735], [-5.552, 3.479, -13.118], [-5.753, -0.388, -12.997], [-3.29, 2.149, -12.96], [-2.2, 5.652, -12.968], [-1.139, 1.014, -11.637], [-1.788, 3.687, -11.085], [-3.912, 0.099, -11.053], [-4.467, 4.326, -10.769], [-0.087, -0.015, -8.735], [-2.007, 3.482, -8.638], [-4.017, 0.015, -8.611], [-0.01, 4.66, -7.792], [-4.063, -2.335, -7.779], [-1.99, 1.154, -7.777], [-2.007, 1.158, -5.325], [-4.013, -2.317, -5.325], [0.0, 4.634, -5.325], [0.0, 2.317, -4.506], [-2.007, 5.793, -4.506], [-4.013, 2.317, -4.506], [0.0, 2.317, -2.048], [-2.007, -1.158, -2.048], [-4.013, 2.317, -2.048], [-4.013, 0.0, -1.229], [0.0, 6.951, -1.229], [-2.007, 3.476, -1.229], [-4.013, 0.0, 1.229], [0.0, 0.0, 1.229], [-2.007, 3.476, 1.229], [-2.007, 1.158, 2.048], [-4.013, 4.634, 2.048], [0.0, 4.634, 2.048], [-2.007, 1.158, 4.506], [-4.013, -2.317, 4.506], [0.0, 4.634, 4.506], [0.0, 2.317, 5.325], [-2.007, 5.793, 5.325], [-4.013, 2.317, 5.325], [-4.03, 2.295, 7.766], [-2.043, -1.152, 7.765], [-6.002, -1.145, 7.843], [-0.017, 6.918, 8.56], [-2.033, 3.472, 8.56], [-3.963, 0.028, 8.721], [-0.224, 6.695, 10.965], [-2.317, 3.373, 10.967], [-3.51, 0.295, 11.203], [-5.964, 0.335, 12.132], [-4.706, -1.849, 12.115], [-1.337, 1.536, 12.809], [-2.158, 5.3, 12.904], [-4.505, 2.445, 12.917], [-2.566, 3.164, 14.644], [-0.551, 6.618, 14.642], [-0.124, 4.011, 14.693], [-4.588, -2.091, 14.709], [-3.072, 0.534, 14.805], [-4.6, 2.489, 16.405], [-1.068, 1.699, 16.385], [-2.172, 5.226, 16.411], [-4.659, -0.327, 16.369], [-0.07, 3.996, 18.174], [-0.573, -0.337, 18.162], [-3.152, 0.502, 18.154], [-2.601, 3.143, 18.153], [-4.605, -2.031, 18.035], [-4.605, 2.474, 19.93], [-1.055, 1.709, 19.922], [-2.171, 5.198, 19.918], [-4.599, -0.475, 19.909], [-0.073, 4.0, 21.509], [-0.585, -0.34, 21.7], [-3.154, 0.502, 21.69], [-2.602, 3.15, 21.694], [-4.603, -2.027, 21.844], [-4.623, 2.514, 23.474], [-1.061, 1.729, 23.46], [-2.192, 5.223, 23.445], [-4.774, -0.215, 23.444]]}}, {"contact_face": "(11-20)", "contact_strains_percent": [4.1, -6.0], "area_angstrom2": 83.7, "formula": "Ge88Ru19Si18Zr26", "electron_barrier_eV": 0.53, "hole_barrier_eV": 0.12, "interface_energy_J_per_m2": 0.71, "rough_electron_barriers_at_the_semiconductors_upper_and_lower_faces_from_the_field_in_its_middle_eV": [0.45, 0.61], "k_mesh": [4, 2, 1], "largest_force_eV_per_angstrom": 0.163, "relaxation_settled": true, "thickest_mixed_layer_angstrom": 0.8, "contact_atoms": 63, "contact_atoms_over_3.6_angstrom_from_the_semiconductors": 38, "structure_from_the_learned_potential": {"lattice_angstrom": [[0.0, 6.951, 0.0], [-12.04, 0.0, 0.0], [-3.614, -3.492, 36.151]], "species": ["Ru", "Ru", "Ru", "Ru", "Si", "Si", "Si", "Si", "Si", "Si", "Zr", "Zr", "Zr", "Zr", "Ru", "Zr", "Zr", "Ge", "Ge", "Ge", "Zr", "Ge", "Ge", "Ge", "Ge", "Ge", "Ge", "Ge", "Ge", "Ge", "Ge", "Ge", "Ge", "Ge", "Ge", "Ge", "Ge", "Ge", "Ge", "Ge", "Ge", "Ge", "Ge", "Ge", "Ge", "Ge", "Ge", "Ge", "Ge", "Ge", "Ge", "Ge", "Ge", "Ge", "Ge", "Ge", "Ge", "Ge", "Ge", "Ge", "Ge", "Ge", "Ge", "Ge", "Ge", "Ge", "Ge", "Ge", "Ge", "Ge", "Ge", "Ge", "Ge", "Ge", "Ge", "Ge", "Ge", "Ge", "Ge", "Ge", "Ge", "Ge", "Ge", "Ge", "Ge", "Ge", "Ge", "Ge", "Ge", "Ge", "Ge", "Ge", "Ge", "Ge", "Ge", "Ge", "Ge", "Ge", "Ge", "Zr", "Ge", "Ge", "Ge", "Ge", "Ge", "Ge", "Ge", "Zr", "Zr", "Zr", "Zr", "Zr", "Zr", "Ru", "Ru", "Ru", "Ru", "Ru", "Ru", "Si", "Si", "Si", "Si", "Si", "Si", "Zr", "Zr", "Zr", "Zr", "Zr", "Zr", "Ru", "Ru", "Ru", "Ru", "Ru", "Ru", "Si", "Si", "Si", "Si", "Si", "Si", "Zr", "Zr", "Zr", "Zr", "Zr", "Zr", "Ru", "Ru"], "cartesian_positions_angstrom": [[-8.921, 3.933, -15.526], [-11.893, 3.976, -15.498], [-11.949, 0.793, -15.425], [-8.871, 0.827, -15.444], [-10.319, 5.909, -14.776], [-6.482, 4.045, -14.699], [-2.294, 4.145, -14.608], [-6.453, 0.764, -14.621], [-10.43, 2.298, -14.556], [-2.365, 0.73, -14.417], [-4.464, 5.885, -14.07], [-4.38, 2.491, -13.803], [-0.54, 5.958, -13.271], [-8.057, 5.839, -13.27], [-10.379, 4.141, -13.102], [-8.066, 2.408, -13.082], [-0.752, 2.506, -13.024], [-6.106, 4.267, -12.277], [-2.724, 4.731, -12.218], [-5.886, 0.387, -12.088], [-3.138, 0.457, -11.583], [-10.363, 2.587, -11.142], [-10.302, 5.617, -11.176], [-8.484, 0.515, -11.012], [-0.043, 0.523, -10.99], [-5.019, 2.516, -10.894], [-2.336, 2.887, -10.733], [-3.979, 6.939, -8.869], [-10.084, 3.524, -8.8], [-5.915, 3.368, -8.645], [-8.026, 0.102, -8.618], [-0.042, 0.144, -8.554], [-2.016, 3.492, -8.424], [-8.013, 4.633, -7.949], [-12.019, 4.713, -7.826], [-4.02, 4.713, -7.787], [-5.928, 1.083, -7.776], [-10.034, 1.257, -7.744], [-2.101, 1.147, -7.722], [-6.02, 1.158, -5.325], [-8.027, 4.634, -5.325], [-2.007, 1.158, -5.325], [-4.013, 4.634, -5.325], [-10.033, 1.158, -5.325], [0.0, 4.634, -5.325], [-4.013, 2.317, -4.506], [-6.02, 5.793, -4.506], [0.0, 2.317, -4.506], [-2.007, 5.793, -4.506], [-8.027, 2.317, -4.506], [-10.033, 5.793, -4.506], [-4.013, 2.317, -2.048], [-6.02, 5.793, -2.048], [0.0, 2.317, -2.048], [-2.007, 5.793, -2.048], [-8.027, 2.317, -2.048], [-10.033, 5.793, -2.048], [-2.007, 3.476, -1.229], [-4.013, 6.951, -1.229], [-10.033, 3.476, -1.229], [0.0, 6.951, -1.229], [-6.02, 3.476, -1.229], [-8.027, 6.951, -1.229], [-2.007, 3.476, 1.229], [-4.013, 6.951, 1.229], [-10.033, 3.476, 1.229], [0.0, 6.951, 1.229], [-6.02, 3.476, 1.229], [-8.027, 6.951, 1.229], [0.0, 4.634, 2.048], [-2.007, 1.158, 2.048], [-8.027, 4.634, 2.048], [-10.033, 1.158, 2.048], [-4.013, 4.634, 2.048], [-6.02, 1.158, 2.048], [0.0, 4.634, 4.506], [-2.007, 1.158, 4.506], [-8.027, 4.634, 4.506], [-10.033, 1.158, 4.506], [-4.013, 4.634, 4.506], [-6.02, 1.158, 4.506], [-10.033, 5.793, 5.325], [0.0, 2.317, 5.325], [-6.02, 5.793, 5.325], [-8.027, 2.317, 5.325], [-2.007, 5.793, 5.325], [-4.013, 2.317, 5.325], [-8.033, 2.297, 7.735], [-5.994, 5.843, 7.768], [-10.074, 5.844, 7.768], [-3.953, 2.332, 7.796], [-0.071, 2.333, 7.799], [-2.014, 5.712, 7.901], [-6.039, 3.502, 8.487], [-10.026, 3.504, 8.488], [-8.035, 6.88, 8.644], [-4.004, 0.042, 8.706], [-0.025, 0.042, 8.708], [-2.014, 3.387, 8.939], [-8.021, 1.775, 10.732], [-6.435, 4.025, 10.899], [-9.612, 4.026, 10.896], [-4.1, 0.665, 11.162], [-11.948, 0.658, 11.169], [-8.024, 6.015, 11.409], [-3.975, 4.19, 11.47], [-0.032, 4.193, 11.47], [-2.004, 2.424, 11.747], [-2.009, 5.954, 12.091], [-5.636, 5.926, 12.802], [-10.409, 5.926, 12.798], [-10.556, 2.321, 12.852], [-5.485, 2.32, 12.862], [-8.02, 3.808, 13.095], [-8.017, 0.875, 13.194], [-3.481, 0.476, 13.968], [-0.529, 0.473, 13.966], [-3.497, 4.292, 14.001], [-0.509, 4.294, 14.0], [-2.006, 2.394, 14.513], [-10.006, 4.108, 14.76], [-6.028, 4.112, 14.769], [-2.008, 5.852, 15.045], [-10.002, 0.66, 14.851], [-6.033, 0.657, 14.861], [-8.02, 5.834, 15.31], [-8.014, 2.404, 15.506], [-11.543, 5.846, 16.175], [-11.654, 2.395, 16.077], [-4.5, 5.851, 16.194], [-4.386, 2.396, 16.099], [-2.007, 0.832, 16.442], [-2.004, 3.934, 16.471], [-9.496, 0.799, 17.359], [-9.5, 3.987, 17.333], [-6.535, 0.802, 17.376], [-6.532, 3.99, 17.349], [-7.995, 5.873, 18.008], [-8.02, 2.404, 18.454], [-4.031, 0.671, 18.172], [-4.005, 4.102, 18.173], [-12.039, 0.676, 18.138], [-12.054, 4.084, 18.155], [-1.999, 5.855, 18.684], [-2.015, 2.374, 18.76], [-5.606, 5.847, 19.514], [-5.543, 2.426, 19.615], [-10.43, 5.851, 19.382], [-10.514, 2.389, 19.581], [-8.018, 0.464, 19.893], [-8.018, 4.339, 19.898]]}, "structure_relaxed_in_r2scan": {"lattice_angstrom": [[0.0, 6.951, 0.0], [-12.04, 0.0, 0.0], [-3.587, -3.484, 36.148]], "species": ["Ru", "Ru", "Ru", "Ru", "Si", "Si", "Si", "Si", "Si", "Si", "Zr", "Zr", "Zr", "Zr", "Ru", "Zr", "Zr", "Ge", "Ge", "Ge", "Zr", "Ge", "Ge", "Ge", "Ge", "Ge", "Ge", "Ge", "Ge", "Ge", "Ge", "Ge", "Ge", "Ge", "Ge", "Ge", "Ge", "Ge", "Ge", "Ge", "Ge", "Ge", "Ge", "Ge", "Ge", "Ge", "Ge", "Ge", "Ge", "Ge", "Ge", "Ge", "Ge", "Ge", "Ge", "Ge", "Ge", "Ge", "Ge", "Ge", "Ge", "Ge", "Ge", "Ge", "Ge", "Ge", "Ge", "Ge", "Ge", "Ge", "Ge", "Ge", "Ge", "Ge", "Ge", "Ge", "Ge", "Ge", "Ge", "Ge", "Ge", "Ge", "Ge", "Ge", "Ge", "Ge", "Ge", "Ge", "Ge", "Ge", "Ge", "Ge", "Ge", "Ge", "Ge", "Ge", "Ge", "Ge", "Ge", "Zr", "Ge", "Ge", "Ge", "Ge", "Ge", "Ge", "Ge", "Zr", "Zr", "Zr", "Zr", "Zr", "Zr", "Ru", "Ru", "Ru", "Ru", "Ru", "Ru", "Si", "Si", "Si", "Si", "Si", "Si", "Zr", "Zr", "Zr", "Zr", "Zr", "Zr", "Ru", "Ru", "Ru", "Ru", "Ru", "Ru", "Si", "Si", "Si", "Si", "Si", "Si", "Zr", "Zr", "Zr", "Zr", "Zr", "Zr", "Ru", "Ru"], "cartesian_positions_angstrom": [[-8.95, 3.917, -15.516], [-11.917, 4.013, -15.479], [-11.959, 0.792, -15.434], [-8.883, 0.855, -15.437], [-10.267, 5.899, -14.8], [-6.476, 4.046, -14.704], [-2.346, 4.158, -14.587], [-6.437, 0.802, -14.648], [-10.465, 2.292, -14.523], [-2.418, 0.743, -14.44], [-4.482, 5.917, -14.047], [-4.393, 2.522, -13.738], [-0.539, 5.993, -13.307], [-8.047, 5.861, -13.266], [-10.399, 4.161, -13.092], [-8.061, 2.412, -13.105], [-0.799, 2.524, -13.003], [-6.128, 4.281, -12.286], [-2.692, 4.781, -12.156], [-5.898, 0.493, -12.098], [-3.181, 0.483, -11.599], [-10.365, 2.663, -11.121], [-10.305, 5.618, -11.165], [-8.517, 0.548, -11.007], [-0.038, 0.573, -11.015], [-5.032, 2.608, -10.835], [-2.406, 2.9, -10.707], [-3.968, 6.955, -8.867], [-10.078, 3.514, -8.761], [-5.929, 3.382, -8.575], [-8.026, 0.091, -8.618], [-0.038, 0.132, -8.572], [-2.003, 3.491, -8.402], [-8.021, 4.632, -7.935], [-12.012, 4.706, -7.822], [-4.009, 4.717, -7.784], [-5.928, 1.074, -7.77], [-10.039, 1.23, -7.749], [-2.091, 1.135, -7.716], [-6.02, 1.158, -5.325], [-8.027, 4.634, -5.325], [-2.007, 1.158, -5.325], [-4.013, 4.634, -5.325], [-10.033, 1.158, -5.325], [0.0, 4.634, -5.325], [-4.013, 2.317, -4.506], [-6.02, 5.793, -4.506], [0.0, 2.317, -4.506], [-2.007, 5.793, -4.506], [-8.027, 2.317, -4.506], [-10.033, 5.793, -4.506], [-4.013, 2.317, -2.048], [-6.02, 5.793, -2.048], [0.0, 2.317, -2.048], [-2.007, 5.793, -2.048], [-8.027, 2.317, -2.048], [-10.033, 5.793, -2.048], [-2.007, 3.476, -1.229], [-4.013, 6.951, -1.229], [-10.033, 3.476, -1.229], [0.0, 6.951, -1.229], [-6.02, 3.476, -1.229], [-8.027, 6.951, -1.229], [-2.007, 3.476, 1.229], [-4.013, 6.951, 1.229], [-10.033, 3.476, 1.229], [0.0, 6.951, 1.229], [-6.02, 3.476, 1.229], [-8.027, 6.951, 1.229], [0.0, 4.634, 2.048], [-2.007, 1.158, 2.048], [-8.027, 4.634, 2.048], [-10.033, 1.158, 2.048], [-4.013, 4.634, 2.048], [-6.02, 1.158, 2.048], [0.0, 4.634, 4.506], [-2.007, 1.158, 4.506], [-8.027, 4.634, 4.506], [-10.033, 1.158, 4.506], [-4.013, 4.634, 4.506], [-6.02, 1.158, 4.506], [-10.033, 5.793, 5.325], [0.0, 2.317, 5.325], [-6.02, 5.793, 5.325], [-8.027, 2.317, 5.325], [-2.007, 5.793, 5.325], [-4.013, 2.317, 5.325], [-8.026, 2.287, 7.742], [-5.981, 5.826, 7.766], [-10.07, 5.826, 7.767], [-3.938, 2.304, 7.789], [-0.073, 2.304, 7.789], [-2.006, 5.666, 7.908], [-6.017, 3.474, 8.47], [-10.034, 3.474, 8.47], [-8.025, 6.837, 8.612], [-3.982, 0.01, 8.71], [-0.03, 0.01, 8.71], [-2.006, 3.338, 8.926], [-8.023, 1.84, 10.673], [-6.486, 4.036, 10.868], [-9.563, 4.035, 10.869], [-4.112, 0.709, 11.148], [-11.946, 0.71, 11.148], [-8.025, 6.091, 11.22], [-3.969, 4.267, 11.425], [-0.046, 4.267, 11.424], [-2.009, 2.481, 11.677], [-2.007, 5.972, 12.062], [-5.683, 5.942, 12.756], [-10.368, 5.942, 12.75], [-10.546, 2.372, 12.795], [-5.509, 2.373, 12.796], [-8.024, 3.885, 13.174], [-8.024, 0.777, 13.129], [-3.474, 0.483, 13.936], [-0.544, 0.478, 13.932], [-3.494, 4.305, 13.975], [-0.524, 4.305, 13.971], [-2.004, 2.41, 14.465], [-10.016, 4.142, 14.735], [-6.028, 4.14, 14.744], [-2.016, 5.866, 15.036], [-9.996, 0.682, 14.787], [-6.05, 0.686, 14.794], [-8.023, 5.872, 15.344], [-8.022, 2.424, 15.463], [-11.53, 5.876, 16.144], [-11.647, 2.407, 16.037], [-4.539, 5.88, 16.173], [-4.394, 2.407, 16.049], [-2.007, 0.853, 16.419], [-2.006, 3.945, 16.447], [-9.492, 0.809, 17.338], [-9.483, 3.995, 17.331], [-6.543, 0.828, 17.346], [-6.545, 3.986, 17.346], [-7.97, 5.882, 18.016], [-8.027, 2.408, 18.488], [-4.028, 0.703, 18.141], [-4.006, 4.108, 18.134], [-12.054, 0.698, 18.111], [-12.061, 4.102, 18.119], [-2.0, 5.88, 18.676], [-2.01, 2.392, 18.754], [-5.577, 5.876, 19.514], [-5.532, 2.442, 19.615], [-10.445, 5.882, 19.346], [-10.554, 2.41, 19.589], [-7.999, 0.448, 19.886], [-8.018, 4.371, 19.904]]}}, {"contact_face": "(10-10)", "contact_strains_percent": [5.1, -6.0], "area_angstrom2": 97.6, "formula": "Ge103Ru24Si24Zr35", "electron_barrier_eV": 0.45, "hole_barrier_eV": 0.2, "interface_energy_J_per_m2": 0.72, "rough_electron_barriers_at_the_semiconductors_upper_and_lower_faces_from_the_field_in_its_middle_eV": [0.54, 0.37], "depth_of_the_deepest_atom_whose_bonding_differs_from_the_bulks_angstrom": 4.0, "k_mesh": [4, 2, 1], "largest_force_eV_per_angstrom": 0.11, "relaxation_settled": true, "thickest_mixed_layer_angstrom": 2.0, "contact_atoms": 83, "contact_atoms_over_3.6_angstrom_from_the_semiconductors": 52, "structure_from_the_learned_potential": {"lattice_angstrom": [[0.0, 6.951, 0.0], [-14.047, -3.476, 0.0], [5.604, 4.577, 37.511]], "species": ["Ru", "Ru", "Ru", "Ru", "Si", "Si", "Si", "Si", "Zr", "Zr", "Zr", "Zr", "Zr", "Zr", "Zr", "Zr", "Ge", "Ge", "Ge", "Ge", "Ge", "Ge", "Ge", "Zr", "Ge", "Ge", "Ge", "Ge", "Ge", "Ge", "Ge", "Ge", "Ge", "Ge", "Ge", "Ge", "Ge", "Ge", "Ge", "Ge", "Ge", "Ge", "Ge", "Ge", "Ge", "Ge", "Ge", "Ge", "Ge", "Ge", "Ge", "Ge", "Ge", "Ge", "Ge", "Ge", "Ge", "Ge", "Ge", "Ge", "Ge", "Ge", "Ge", "Ge", "Ge", "Ge", "Ge", "Ge", "Ge", "Ge", "Ge", "Ge", "Ge", "Ge", "Ge", "Ge", "Ge", "Ge", "Ge", "Ge", "Ge", "Ge", "Ge", "Ge", "Ge", "Ge", "Ge", "Ge", "Ge", "Ge", "Ge", "Ge", "Ge", "Ge", "Ge", "Ge", "Ge", "Ge", "Ge", "Ge", "Ge", "Ge", "Ge", "Ge", "Ge", "Ge", "Ge", "Ge", "Zr", "Ge", "Ge", "Ge", "Ge", "Ge", "Ge", "Ge", "Zr", "Ge", "Ge", "Ge", "Ge", "Ge", "Zr", "Zr", "Zr", "Zr", "Zr", "Zr", "Zr", "Zr", "Si", "Si", "Si", "Si", "Ru", "Ru", "Ru", "Ru", "Si", "Si", "Si", "Si", "Zr", "Zr", "Zr", "Zr", "Ru", "Ru", "Ru", "Ru", "Ru", "Ru", "Ru", "Ru", "Si", "Si", "Si", "Si", "Zr", "Zr", "Zr", "Zr", "Zr", "Zr", "Zr", "Zr", "Si", "Si", "Si", "Si", "Ru", "Ru", "Ru", "Ru", "Si", "Si", "Si", "Si", "Zr", "Zr", "Zr", "Zr", "Ru", "Ru", "Ru", "Ru"], "cartesian_positions_angstrom": [[-1.355, 2.6, -13.81], [-1.334, 6.402, -13.748], [-8.339, 2.954, -13.74], [-8.295, -0.894, -13.718], [-10.894, -0.7, -13.32], [-3.865, 2.706, -13.348], [-3.862, -0.682, -13.341], [-10.961, 2.701, -13.054], [-5.931, 4.481, -13.012], [-13.132, 0.993, -12.764], [-5.969, 1.035, -12.742], [-12.938, -2.433, -12.717], [-2.554, 4.448, -11.674], [-9.337, 0.981, -11.724], [-9.619, 4.495, -11.579], [-2.758, 1.01, -11.489], [-0.565, 2.645, -11.353], [-7.407, 2.871, -11.261], [-7.36, -0.842, -11.213], [-0.511, 6.262, -11.184], [-4.736, -0.861, -10.928], [-11.596, -0.496, -10.873], [-4.835, 2.867, -10.834], [-11.9, 2.32, -10.239], [-2.009, 3.544, -8.927], [-9.925, 3.567, -8.802], [-7.973, -0.047, -8.789], [-14.054, 3.441, -8.664], [-4.03, -0.047, -8.61], [-5.926, 3.419, -8.592], [-12.038, -0.005, -8.463], [-9.95, 1.195, -7.857], [-1.999, 1.245, -7.886], [-7.957, 4.635, -7.804], [-0.071, 4.606, -7.781], [-11.981, -2.363, -7.771], [-6.027, 1.124, -7.782], [-3.94, 4.598, -7.736], [-8.027, 4.634, -5.325], [-4.013, 4.634, -5.325], [-6.02, 1.158, -5.325], [0.0, 4.634, -5.325], [-2.007, 1.158, -5.325], [-10.033, 1.158, -5.325], [-12.04, -2.317, -5.325], [-6.02, -1.158, -4.506], [-2.007, 5.793, -4.506], [-4.013, 2.317, -4.506], [-12.04, 2.317, -4.506], [0.0, 2.317, -4.506], [-8.027, 2.317, -4.506], [-10.033, -1.158, -4.506], [-6.02, -1.158, -2.048], [-2.007, 5.793, -2.048], [-4.013, 2.317, -2.048], [-12.04, 2.317, -2.048], [0.0, 2.317, -2.048], [-8.027, 2.317, -2.048], [-10.033, -1.158, -2.048], [-4.013, 0.0, -1.229], [0.0, 6.951, -1.229], [-2.007, 3.476, -1.229], [-10.033, 3.476, -1.229], [-12.04, 0.0, -1.229], [-6.02, 3.476, -1.229], [-8.027, 0.0, -1.229], [-4.013, 0.0, 1.229], [0.0, 6.951, 1.229], [-2.007, 3.476, 1.229], [-10.033, 3.476, 1.229], [-12.04, 0.0, 1.229], [-6.02, 3.476, 1.229], [-8.027, 0.0, 1.229], [-2.007, 1.158, 2.048], [-12.04, -2.317, 2.048], [0.0, 4.634, 2.048], [-8.027, 4.634, 2.048], [-10.033, 1.158, 2.048], [-4.013, 4.634, 2.048], [-6.02, 1.158, 2.048], [-2.007, 1.158, 4.506], [-12.04, -2.317, 4.506], [0.0, 4.634, 4.506], [-8.027, 4.634, 4.506], [-10.033, 1.158, 4.506], [-4.013, 4.634, 4.506], [-6.02, 1.158, 4.506], [0.0, 2.317, 5.325], [-10.033, -1.158, 5.325], [-12.04, 2.317, 5.325], [-6.02, -1.158, 5.325], [-8.027, 2.317, 5.325], [-2.007, 5.793, 5.325], [-4.013, 2.317, 5.325], [-13.982, -1.205, 7.735], [-9.982, -1.272, 7.732], [-8.107, 2.29, 7.762], [-5.986, -1.102, 7.804], [-2.054, 5.816, 7.836], [-11.948, 2.291, 7.845], [-3.969, 2.246, 7.812], [-14.013, 3.447, 8.55], [-6.118, 3.518, 8.513], [-1.897, 3.452, 8.581], [-8.049, -0.022, 8.582], [-11.962, -0.089, 8.574], [-9.993, 3.444, 8.842], [-4.035, -0.177, 9.058], [-4.384, 2.233, 10.599], [-7.009, 3.643, 10.825], [-0.085, 0.615, 10.898], [-11.321, -0.714, 10.917], [-1.771, 3.373, 11.022], [-8.488, -0.252, 10.997], [-3.548, 5.092, 11.227], [-10.172, 1.526, 11.416], [-9.694, 4.105, 11.561], [-2.604, 0.629, 11.928], [-5.368, 0.399, 12.486], [-12.386, 3.662, 12.596], [-12.513, 0.707, 12.627], [-5.313, 3.796, 12.677], [-0.84, 5.518, 12.744], [-7.624, 1.979, 12.909], [-0.34, 2.174, 13.146], [-7.311, -1.357, 13.195], [-10.97, -1.257, 13.98], [-3.834, 2.094, 14.19], [-3.892, 5.642, 14.068], [-10.83, 2.13, 14.267], [-8.867, 3.892, 14.457], [-1.775, 0.336, 14.614], [-1.835, 3.916, 14.647], [-8.832, 0.353, 14.663], [-6.199, 0.577, 15.053], [-13.294, -3.271, 15.02], [-6.237, 3.646, 15.081], [-13.295, 0.566, 15.079], [-5.44, -1.361, 16.294], [-12.482, -1.361, 16.255], [-5.251, 2.117, 16.646], [-12.296, 2.144, 16.599], [-8.166, -1.395, 16.514], [-1.181, 2.122, 16.516], [-8.125, 2.15, 16.506], [-1.058, 5.596, 16.593], [-10.633, 4.039, 16.467], [-3.595, 0.249, 16.498], [-10.651, 0.228, 16.505], [-3.612, 3.994, 16.522], [-6.193, 3.998, 17.971], [-13.215, -2.932, 17.936], [-6.188, 0.237, 17.957], [-13.215, 0.23, 17.948], [-8.866, 3.855, 18.452], [-1.861, 0.39, 18.469], [-8.848, 0.385, 18.436], [-1.858, 3.855, 18.475], [-3.923, 5.595, 18.83], [-10.911, -1.353, 18.854], [-3.877, 2.127, 18.973], [-10.899, 2.116, 18.855], [-7.464, -1.359, 19.996], [-0.367, 2.12, 19.953], [-7.346, 2.128, 19.918], [-0.389, 5.597, 19.944], [-5.345, 3.9, 20.422], [-12.374, -3.095, 20.345], [-5.368, 0.344, 20.385], [-12.381, 0.384, 20.348], [-2.689, 4.029, 20.881], [-9.684, 3.732, 20.852], [-2.696, 0.22, 20.866], [-9.679, 0.507, 20.875], [-1.916, 5.606, 22.53], [-8.996, -1.344, 22.388], [-1.836, 2.124, 22.164], [-8.616, 2.119, 22.359], [-4.637, 5.644, 22.379], [-11.68, -1.358, 22.296], [-4.68, 2.073, 22.345], [-11.599, 2.117, 22.239], [-7.118, 4.023, 22.34], [-0.095, 0.236, 22.312], [-7.104, 0.222, 22.378], [-0.092, 4.016, 22.309]]}, "structure_relaxed_in_r2scan": {"lattice_angstrom": [[0.0, 6.951, 0.0], [-14.047, -3.476, 0.0], [5.571, 4.552, 37.539]], "species": ["Ru", "Ru", "Ru", "Ru", "Si", "Si", "Si", "Si", "Zr", "Zr", "Zr", "Zr", "Zr", "Zr", "Zr", "Zr", "Ge", "Ge", "Ge", "Ge", "Ge", "Ge", "Ge", "Zr", "Ge", "Ge", "Ge", "Ge", "Ge", "Ge", "Ge", "Ge", "Ge", "Ge", "Ge", "Ge", "Ge", "Ge", "Ge", "Ge", "Ge", "Ge", "Ge", "Ge", "Ge", "Ge", "Ge", "Ge", "Ge", "Ge", "Ge", "Ge", "Ge", "Ge", "Ge", "Ge", "Ge", "Ge", "Ge", "Ge", "Ge", "Ge", "Ge", "Ge", "Ge", "Ge", "Ge", "Ge", "Ge", "Ge", "Ge", "Ge", "Ge", "Ge", "Ge", "Ge", "Ge", "Ge", "Ge", "Ge", "Ge", "Ge", "Ge", "Ge", "Ge", "Ge", "Ge", "Ge", "Ge", "Ge", "Ge", "Ge", "Ge", "Ge", "Ge", "Ge", "Ge", "Ge", "Ge", "Ge", "Ge", "Ge", "Ge", "Ge", "Ge", "Ge", "Ge", "Ge", "Zr", "Ge", "Ge", "Ge", "Ge", "Ge", "Ge", "Ge", "Zr", "Ge", "Ge", "Ge", "Ge", "Ge", "Zr", "Zr", "Zr", "Zr", "Zr", "Zr", "Zr", "Zr", "Si", "Si", "Si", "Si", "Ru", "Ru", "Ru", "Ru", "Si", "Si", "Si", "Si", "Zr", "Zr", "Zr", "Zr", "Ru", "Ru", "Ru", "Ru", "Ru", "Ru", "Ru", "Ru", "Si", "Si", "Si", "Si", "Zr", "Zr", "Zr", "Zr", "Zr", "Zr", "Zr", "Zr", "Si", "Si", "Si", "Si", "Ru", "Ru", "Ru", "Ru", "Si", "Si", "Si", "Si", "Zr", "Zr", "Zr", "Zr", "Ru", "Ru", "Ru", "Ru"], "cartesian_positions_angstrom": [[-1.385, 2.578, -13.849], [-1.313, 6.458, -13.753], [-8.332, 3.043, -13.735], [-8.28, -0.884, -13.687], [-10.895, -0.69, -13.315], [-3.86, 2.73, -13.361], [-3.844, -0.639, -13.347], [-10.932, 2.766, -13.078], [-5.937, 4.535, -12.956], [-13.072, 1.034, -12.755], [-5.935, 1.073, -12.737], [-12.93, -2.405, -12.688], [-2.548, 4.477, -11.671], [-9.329, 1.002, -11.819], [-9.582, 4.516, -11.529], [-2.718, 1.062, -11.544], [-0.584, 2.679, -11.426], [-7.427, 2.854, -11.249], [-7.341, -0.767, -11.147], [-0.521, 6.254, -11.198], [-4.71, -0.804, -10.894], [-11.564, -0.5, -10.894], [-4.808, 2.849, -10.807], [-11.924, 2.319, -10.141], [-2.049, 3.634, -8.95], [-9.923, 3.56, -8.785], [-8.009, -0.04, -8.728], [-14.066, 3.469, -8.679], [-4.062, -0.071, -8.551], [-5.906, 3.413, -8.576], [-12.066, -0.002, -8.465], [-9.995, 1.203, -7.832], [-2.025, 1.286, -7.93], [-7.939, 4.62, -7.806], [-0.089, 4.618, -7.773], [-11.982, -2.369, -7.773], [-6.043, 1.122, -7.768], [-3.943, 4.584, -7.701], [-8.027, 4.634, -5.325], [-4.013, 4.634, -5.325], [-6.02, 1.158, -5.325], [0.0, 4.634, -5.325], [-2.007, 1.158, -5.325], [-10.033, 1.158, -5.325], [-12.04, -2.317, -5.325], [-6.02, -1.158, -4.506], [-2.007, 5.793, -4.506], [-4.013, 2.317, -4.506], [-12.04, 2.317, -4.506], [0.0, 2.317, -4.506], [-8.027, 2.317, -4.506], [-10.033, -1.158, -4.506], [-6.02, -1.158, -2.048], [-2.007, 5.793, -2.048], [-4.013, 2.317, -2.048], [-12.04, 2.317, -2.048], [0.0, 2.317, -2.048], [-8.027, 2.317, -2.048], [-10.033, -1.158, -2.048], [-4.013, 0.0, -1.229], [0.0, 6.951, -1.229], [-2.007, 3.476, -1.229], [-10.033, 3.476, -1.229], [-12.04, 0.0, -1.229], [-6.02, 3.476, -1.229], [-8.027, 0.0, -1.229], [-4.013, 0.0, 1.229], [0.0, 6.951, 1.229], [-2.007, 3.476, 1.229], [-10.033, 3.476, 1.229], [-12.04, 0.0, 1.229], [-6.02, 3.476, 1.229], [-8.027, 0.0, 1.229], [-2.007, 1.158, 2.048], [-12.04, -2.317, 2.048], [0.0, 4.634, 2.048], [-8.027, 4.634, 2.048], [-10.033, 1.158, 2.048], [-4.013, 4.634, 2.048], [-6.02, 1.158, 2.048], [-2.007, 1.158, 4.506], [-12.04, -2.317, 4.506], [0.0, 4.634, 4.506], [-8.027, 4.634, 4.506], [-10.033, 1.158, 4.506], [-4.013, 4.634, 4.506], [-6.02, 1.158, 4.506], [0.0, 2.317, 5.325], [-10.033, -1.158, 5.325], [-12.04, 2.317, 5.325], [-6.02, -1.158, 5.325], [-8.027, 2.317, 5.325], [-2.007, 5.793, 5.325], [-4.013, 2.317, 5.325], [-13.99, -1.225, 7.736], [-9.974, -1.257, 7.713], [-8.116, 2.302, 7.763], [-5.96, -1.108, 7.811], [-2.052, 5.792, 7.822], [-11.937, 2.308, 7.859], [-3.991, 2.217, 7.829], [-14.023, 3.423, 8.561], [-6.108, 3.511, 8.521], [-1.912, 3.425, 8.57], [-8.034, -0.023, 8.555], [-11.962, -0.094, 8.558], [-9.987, 3.484, 8.847], [-3.994, -0.202, 9.049], [-4.316, 2.272, 10.631], [-6.996, 3.596, 10.819], [-0.152, 0.666, 10.896], [-11.238, -0.806, 10.868], [-1.666, 3.436, 10.995], [-8.494, -0.29, 10.945], [-3.487, 5.083, 11.201], [-10.203, 1.486, 11.432], [-9.668, 4.05, 11.625], [-2.562, 0.65, 11.997], [-5.395, 0.437, 12.517], [-12.429, 3.674, 12.56], [-12.486, 0.65, 12.603], [-5.331, 3.825, 12.664], [-0.788, 5.473, 12.75], [-7.619, 1.984, 12.922], [-0.324, 2.194, 13.2], [-7.316, -1.352, 13.167], [-10.953, -1.28, 13.923], [-3.847, 2.112, 14.151], [-3.887, 5.672, 14.003], [-10.857, 2.146, 14.244], [-8.857, 3.895, 14.481], [-1.811, 0.323, 14.606], [-1.877, 3.949, 14.645], [-8.865, 0.354, 14.638], [-6.247, 0.593, 15.071], [-13.343, -3.321, 14.99], [-6.27, 3.617, 15.075], [-13.355, 0.601, 15.058], [-5.47, -1.362, 16.246], [-12.534, -1.358, 16.163], [-5.178, 2.122, 16.6], [-12.311, 2.142, 16.594], [-8.192, -1.37, 16.512], [-1.247, 2.132, 16.522], [-8.136, 2.143, 16.495], [-1.085, 5.604, 16.607], [-10.668, 4.055, 16.449], [-3.602, 0.23, 16.527], [-10.677, 0.227, 16.497], [-3.613, 4.036, 16.544], [-6.199, 3.95, 17.962], [-13.216, -2.912, 17.905], [-6.189, 0.299, 17.957], [-13.224, 0.226, 17.92], [-8.881, 3.857, 18.445], [-1.871, 0.385, 18.49], [-8.882, 0.396, 18.438], [-1.88, 3.873, 18.498], [-3.957, 5.603, 18.827], [-10.954, -1.346, 18.8], [-3.878, 2.13, 18.972], [-10.924, 2.13, 18.833], [-7.488, -1.349, 20.004], [-0.392, 2.129, 19.972], [-7.356, 2.134, 19.939], [-0.4, 5.601, 19.982], [-5.363, 3.912, 20.435], [-12.393, -3.077, 20.34], [-5.372, 0.343, 20.407], [-12.392, 0.382, 20.34], [-2.704, 4.035, 20.937], [-9.704, 3.808, 20.859], [-2.703, 0.238, 20.899], [-9.709, 0.449, 20.904], [-1.967, 5.618, 22.621], [-9.028, -1.349, 22.491], [-1.804, 2.136, 22.206], [-8.592, 2.12, 22.368], [-4.681, 5.642, 22.411], [-11.75, -1.353, 22.314], [-4.704, 2.089, 22.357], [-11.614, 2.121, 22.225], [-7.135, 4.05, 22.35], [-0.116, 0.223, 22.336], [-7.124, 0.196, 22.377], [-0.116, 4.032, 22.321]]}}], "notes_on_the_results": {"notes": ["in 1 of its 3 cells the two crystals have mixed, so the interface isn't abrupt: the barrier there is that of the mixed layer found, and not of the contact's own crystal and face, and the interface energy includes the heat of that reaction, as far as this thin cell and short search let it go", "the search could add or remove atoms at the chemical potentials given, as if from a reservoir, and the interface energy includes what that gained; had the two crystals been their only source, with pure elements left over, the same cells would give 2.23 J/m², or less if those elements reacted in turn"]}, "run_times": ["structure search with the learned potential PET-MAD, 3 runs (84 to 186 atoms): 485 to 1,330 s each on 16 vCPUs (AMD EPYC).", "r²SCAN relaxation in our DFT code, 3 runs (84 to 186 atoms): 90 to 495 s each on 16 vCPUs (AMD EPYC, Intel Xeon).", "r²SCAN single point in our DFT code (84 atoms): 226 s on 16 vCPUs (AMD EPYC).", "r²SCAN single point in our DFT code (151 atoms): 128 s on 16 vCPUs (AMD EPYC).", "r²SCAN single point in our DFT code (186 atoms): 126 s on 60 vCPUs (AMD EPYC)."]}